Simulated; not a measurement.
{"formula": "Al2SbAs", "space_group": "P-4m2", "property": "point defect", "of": {"defect": "Sb vacancy"}, "method": {"name": "DD-RSH-CAM supercell at one k-point, with the atoms relaxed from where r²SCAN+rVV10 left them after a search in PBEsol, and corrected for its size, with r²SCAN+rVV10's changes of energy in a larger supercell of 96 atoms", "program": "Our DFT code for the hybrid's energies, with VASP 6.6.1 for the search and the defect's orbitals, our DFT code for the band gap and the permittivities, and pydefect 0.10.1 for the correction", "known_error": "Seven anion vacancies' levels were 0.2 eV from measured ones on average; those tests had no larger supercell and no relaxation in the hybrid. Those checks against measurement, and any on this hybrid's levels in the notes, took its energies from VASP, and weren't repeated with our DFT code's, which are used here."}, "notes": ["Charges from +3 to −3 were calculated, in a supercell of 48 atoms whose images lie 11.1 Å apart. There, at one mean-value k-point, away from Γ, VASP relaxed 19 defect structures with PBEsol, and then, with r²SCAN+rVV10, the best at each charge that the defect held. A relaxation stops, often at its first step in the second functional, once it is predicted to gain under 4 meV more in the first or 8 meV in the second, and that gain is counted. One that runs out of steps may have up to 50 meV left. The size correction (after Kumagai and Oba) uses a static permittivity of 11.0 to 11.2 by axis.", "The remaining notes are on the crystal's structure and ground state.", "Without spin–orbit coupling, a narrow gap in r²SCAN+rVV10 of a compound of Sb, Te, Hg or Tl can be too wide as well as too narrow.", "With spin–orbit coupling a gap in r²SCAN+rVV10 is usually too narrow, so it needn't be nearer the real one than the gap without."], "structure": {"cell": {"a": 4.177, "c": 5.92}, "sites": [["Al", "2g", 0, 0.5, 0.2692], ["Sb", "1a", 0, 0, 0], ["As", "1c", 0.5, 0.5, 0.5]], "relaxed_in": "r²SCAN+rVV10", "starting_structure": "an ordered model of a disordered alloy, made by putting other elements into a structure from the Materials Project or the Crystallography Open Database and relaxing it with the learned potential PET-OMat"}, "values": {"host_band_gap_eV": 1.44, "stable_charges": [1, -1], "further_charges_may_be_stable": true, "transition_levels": [{"charges": "+1/-1", "above_valence_band_eV": 0.58, "below_conduction_band_eV": 0.85}]}, "ground_state": {"method": "r²SCAN+rVV10", "program": "our DFT code", "energy_above_hull_meV_per_atom": 37, "magnetic_order": "none"}, "notes_on_the_results": {"notes": ["VASP then relaxed the perfect cell and seven of the defect's structures in DD-RSH-CAM, on the same lattice but without dispersion forces. The perfect cell's atoms moved by up to 0.01 Å, which gained 0.00 eV, and the defect's structures were given the same moves beforehand. The valence-band top is the perfect cell's highest level, moved by r²SCAN's step from its k-point to the true top. The gap of 1.44 eV is DD-RSH-CAM's by our DFT code on r²SCAN's structure, plus the 0.02 eV by which relaxing widened it at the cell's k-point. These values leave out spin–orbit coupling, which narrows the ground state's gap by 0.17 eV. DD-RSH-CAM's share of exact exchange falls from 100% at short range to 11% at long range, which is the inverse of the crystal's electronic permittivity, and is half way between at 0.4 Å. Our DFT code then relaxed each of VASP's DD-RSH-CAM supercells further, with its own PAW files, starting from VASP's spins, and sought no other spin. The hybrid's structures, energies and forces, the potentials for its size corrections and the perfect cell's moves, gain and levels are all our DFT code's. VASP's runs give only the shapes and heights of the defect's orbitals, which decide whether a state counts, and the atoms' shares of the spin.", "With r²SCAN+rVV10, VASP also relaxed the states that are stable or nearly so in a larger supercell, of 96 atoms whose images lie 14.5 Å apart, and corrected them likewise. That changed their energies by +0.07 eV at +3, +0.10 eV at +2, +0.23 eV at +1, +0.18 eV at 0 and +0.21 eV at −1. DD-RSH-CAM wasn't run in that cell, and its energies at those charges are given the same changes.", "As the Fermi level rises through the gap, the defect's charge goes from +1 to −1. (+1/−1) lies 0.58 eV above the valence-band top and 0.85 eV below the conduction-band bottom. It takes more than one electron at once, but there the charge 0 lies 0.09 eV higher, so near that a negative U isn't shown.", "Counting from the valence-band top, the study from r²SCAN+rVV10's energies, in HSE06's gap of 1.3 eV, has (+1/−1) at 0.48 eV. That puts (+1/−1) 0.85 eV below HSE06's conduction-band bottom.", "At a charge of +1, its 4 nearest Al (at first 2.62 Å away) move by up to 0.4 Å outwards and 0.5 Å inwards. At a charge of −1, its 4 nearest Al (at first 2.62 Å away) move about 0.4 Å inwards.", "At a charge of +3 it can rearrange, but the best such structure that was found misses being stable by 0.03 eV where it comes nearest: its 4 nearest Al (at first 2.62 Å away) move about 0.45 Å outwards.", "The following capture's numbers are only for information, and aren't settled, since one of its two states isn't counted as stable. At a charge of +1 the defect can capture an electron from the conduction-band bottom, which frees 0.77 eV. The atoms then move, and give 0.41 eV to phonons, so the emission peaks at 0.36 eV. Of that relaxation, 0.03 eV is the correction for the cell's size, mostly for the ions' polarisation beyond it. The motion and its forces are only those within the cell. By the forces that set off that motion, the phonons' mean energy is 16 meV, and so the Huang–Rhys factor is 26. That makes the band 0.19 eV wide at half its height in the cold, and 0.35 eV at 300 K. The two states' parabolas cross 0.08 eV up, which is the classical barrier to capture without light. Any error in DD-RSH-CAM's gap passes into these energies. This capture is at the level (+1/0), 0.67 eV above the valence-band top and 0.77 eV below the conduction-band bottom. That isn't among the levels above, since the state at a charge of 0 misses being stable by 0.09 eV where it comes nearest. In that state, with one unpaired electron and 37% of the atoms' spin on two Al, its 4 nearest Al (at first 2.62 Å away) move by 0.1 to 0.5 Å inwards."]}, "run_times": {"this_property": ["Our DFT code, r²SCAN DFPT permittivity and Born charges with their ground state (4 atoms, 216 k-points, 1,000-point k-mesh for the density and further k-points of its own for the field's response): 42 s on 4 vCPUs (AMD EPYC).", "Our DFT code, RPA@r²SCAN dielectric matrix at one q-point with its ground state (4 atoms, 4 k-points, 927 empty bands, 150 eV screening cutoff): 6 s on 16 vCPUs (AMD EPYC).", "Our DFT code, DD-RSH-CAM single point (4 atoms, 245 k-points): 23 s on 16 vCPUs (AMD EPYC).", "Our DFT code, DD-RSH-CAM's screened stand-in single point with band energies (4 atoms, 245 k-points, bands at 4 k-points): 59 s on 16 vCPUs (AMD EPYC).", "Our DFT code, r²SCAN single point, 2 runs (4 atoms): 5 s (96 k-points) and 9 s (392 k-points) on 4 vCPUs (AMD EPYC).", "Our DFT code, r²SCAN single point with band energies, 3 runs (4 atoms): from 5 s (96 k-points, bands at 78 k-points) to 5 s (245 k-points, bands at 4 k-points) on 4 vCPUs (AMD EPYC), summing to 15 s.", "Our DFT code, HSE06 single point with band energies (4 atoms, 245 k-points, bands at 4 k-points): 29 s on 16 vCPUs (AMD EPYC).", "Our DFT code, r²SCAN DFPT Γ-point phonons, permittivity and Born charges with their ground state (4 atoms, 216 k-points, 1,000-point k-mesh for the density and further k-points of its own for the field's response): 54 s on 4 vCPUs (AMD EPYC).", "pydefect, finite-size charge corrections, 40 runs: 1 to 4 s each on 4 vCPUs, summing to 92 s.", "Our DFT code, DD-RSH-CAM single point of a supercell, 2 runs (1 k-point): 84 s (48 atoms) and 4.0 min (47 atoms, spin-polarised) on 4 vCPUs (Intel Xeon).", "Our DFT code, DD-RSH-CAM further relaxation of a supercell's atoms, 8 runs (1 k-point): from 2.6 min (48 atoms, 3 steps) to 15 min (47 atoms, spin-polarised, 3 steps) on 4 vCPUs (Intel Xeon), summing to 65 min.", "Its runs, timed or not, include those on the perfect crystal, and the semilocal search for the defect's structures."]}}